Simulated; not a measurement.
{"film": "amorphous In–Ga–Zn oxide (In:Ga:Zn = 1:3:2)", "defect": "one H in an oxygen vacancy", "method": "Plane-wave PAW DFT in VASP 6.6.1, with the potentials In_d, Ga_d_GW, Zn, O and H, at 450 eV, in a periodic amorphous cell of about 72 metal atoms, made self-consistent at the one k-point (¼, ¼, ¼). Each run begins with a rough one in PBEsol, which in a charged cell gives a BRMIX warning, as it starts from neutral atoms. Every run is a single point at a structure that r²SCAN relaxed in our DFT code, in a cell that a learned potential had quenched. A defect's structure is a minimum from a search about one site. It needn't be the lowest there, nor its charge the stable one. The cell has one defect for about 100 O, and a uniform background cancels any charge. Its O are matched to the perfect film's by the least movement, which also names any vacant site, and a distance from the defect is from the nearest of that site and its H. r²SCAN and LAK are meta-GGAs, and HSE06 is a screened hybrid. A quadrupole coupling, as NMR sees it, is C_Q = eQV_zz/h, where V_zz is the largest principal value in size of the electric field gradient at the nucleus, with the atoms at rest and no spin. η is that tensor's asymmetry, from 0 to 1, and near 1 the sign of C_Q means little. Q is 2.85783 for ²H, −25.58 for ¹⁷O, 772 for ¹¹⁵In, 107 for ⁷¹Ga and 122 for ⁶⁷Zn, in mb (Pyykkö, Mol. Phys. 116, 1328, 2018), the last good to 8%. The cores are frozen, so their polarisation is left out. The atoms described are any H, any hydroxyl's O, the nearest metal to any H on metal and, where electrons are trapped, the nearby metal or pair of metals whose spheres gain most s electrons in r²SCAN. Beside an H, those must also match the metals that hold the electrons in our DFT code. If that leaves no O or no metal, the most changed one is added, which is that within 4 Å whose 1s level the defect moves most, up or down. In, Ga and Zn count as bonded to O within 2.65, 2.35 and 2.5 Å, and to H within 2.45, 2.2 and 2.25, and H to O within 1.3.", "film's_making": "The film is modelled by 8 cubic, periodic and stoichiometric cells of 168 atoms, with no surface and no hydrogen of their own. A learned potential cooled each from a melt, at 10 K/ps from 1,900 to 700 K, at no pressure. r²SCAN relaxed the cells to zero pressure, though a cube keeps a shear stress of about 1 GPa, and aged them: it put a vacancy (neutral, and +2) or a proton at each O, or a hydride beside each metal atom, relaxed, undid that and relaxed again, and kept any form that was over 0.04 eV lower with no O–O or metal–metal bond. A wider search can still find lower ones. A sputtered or ALD film isn't made so, and its structure may differ.", "known_errors": "Against PySCF's r²SCAN with all electrons in 11 small molecules, the gradients at In, Ga and Zn were on average 10 to 12% too small with the usual potentials, and 2 to 4% with semicore ones, which free the next s and p shells. With either they were about 4% too small at O, and 3% too large at H. In four cells of amorphous InGaZnO₄, semicore potentials raised In's by 10%, Ga's by 9% and Zn's by 4%. No value here is corrected for that. In five defects' cells with the usual potentials, a cutoff of 600 eV or four k-points moved an element's in r²SCAN by under 1% on average. No larger cell was tried, and no second code has repeated a film.", "lab_check": "Against seven measured couplings of Zn, Ga and O in crystalline oxides and hydroxides, r²SCAN's median miss was 20%, which misses our bar of 15%, LAK's 20% and HSE06's 18%. r²SCAN's were 20 to 26% too small at three Ga, 43% at the one Zn, and up to 17% too large at three O. With semicore potentials, which we tried afterwards, its median miss was 18%. We found none at In or H, or in a film.", "series": "Quadrupole couplings: single H atoms in oxygen vacancies in amorphous In–Ga–Zn oxide (In:Ga:Zn = 1:3:2)", "cell": {"name": "cell 1, site 87", "atoms_with_no_defect": "In12 Ga36 Zn24 O96", "side_Å": 12.82, "film's_density_g/cm³": 5.48}, "charge": "+1", "hydrogen_is": "H on metal", "metals_about_the_vacant_site_in_the_perfect_film": "In2GaZn", "atoms_within_4_Å_of_the_defect_or_described_below,_by_their_numbers_in_this_cell,_xyz_in_Å": "the vacant site: -0.37 -0.21 0.05; H 167: 0.00 0.00 0.00; In 9: 0.59 1.40 -1.01; In 8: 1.04 -1.37 1.01; Ga 16: -1.26 -1.95 -0.94; O 117: -2.65 -0.89 -0.27; O 134: -0.68 -2.62 0.74; O 166: -0.79 0.52 2.46; Zn 60: -2.47 -0.10 1.51; O 106: 2.54 0.26 0.52; O 139: 0.48 -2.04 -1.68; O 153: -1.24 2.11 -1.49; O 148: -1.45 -0.49 -2.85; O 123: 1.23 0.64 -2.88; Zn 48: 0.46 -1.02 -3.37; O 131: 2.31 2.57 -0.88; O 116: 0.89 -1.67 3.07; O 147: 0.39 3.29 1.46; Ga 29: -2.09 1.25 -2.84; Ga 22: -0.48 2.32 2.85; Ga 37: -0.81 -1.05 3.67; O 140: 2.51 -2.72 0.64; O 118: -2.51 -1.56 2.94; Ga 17: 3.52 1.05 -1.10; O 156: -2.17 -2.98 -2.17", "nuclei": [{"nucleus": "²H of atom 167", "is": "an H on metal", "neighbours_(and_how_many_O_each_metal_has)": "In at 1.82 Å (3 O), In at 1.99 Å (4 O); nearest O at 2.60 and 2.64 Å", "C_Q_MHz": {"r²SCAN": 0.057, "LAK": 0.06, "HSE06": 0.059}, "η": {"r²SCAN": 0.32, "LAK": 0.32, "HSE06": 0.32}}, {"nucleus": "¹⁷O of atom 117", "is": "the most changed O within 4 Å", "neighbours_(and_how_many_O_each_metal_has)": "Ga at 1.86 Å (4 O), Ga at 1.88 Å (4 O), Zn at 1.95 Å (4 O)", "from_the_defect_Å": 2.41, "in_the_perfect_film": "Ga at 1.82 Å (4 O), Ga at 1.91 Å (6 O), Zn at 2.00 Å (5 O)", "moved_from_there_Å": 0.33, "in_the_perfect_film_in_r²SCAN": {"C_Q_MHz": 4.36, "η": 0.72}, "C_Q_MHz": {"r²SCAN": 5.49, "LAK": 5.14, "HSE06": 5.69}, "η": {"r²SCAN": 0.28, "LAK": 0.28, "HSE06": 0.28}}, {"nucleus": "¹¹⁵In of atom 9", "is": "the nearest metal to an H on metal", "neighbours": "O at 2.02, 2.08 and 2.11 Å; H at 1.82 Å; nearest metal Ga at 2.96 Å", "from_the_defect_Å": 1.82, "in_the_perfect_film": "O at 2.04, 2.06, 2.11, 2.14 and 2.61 Å; nearest metal Ga at 2.94 Å", "moved_from_there_Å": 0.12, "in_the_perfect_film_in_r²SCAN": {"C_Q_MHz": 265, "η": 0.86}, "C_Q_MHz": {"r²SCAN": 237, "LAK": 233, "HSE06": 245}, "η": {"r²SCAN": 0.96, "LAK": 0.95, "HSE06": 0.97}}], "other_atoms_within_4_Å": {"columns": "the atom (and its neighbours), its distance from the defect in Å, C_Q in MHz in the perfect film in r²SCAN, the same here in r²SCAN, LAK and HSE06, and η here in r²SCAN", "rows": ["In 8 (4 O and 1 H, was 5 O) 1.99 -268 -132 -129 -137 0.63", "Ga 16 (4 O, was 6 O) 2.20 19.6 27.5 27.7 28.3 0.11", "O 134 (InGaZn, was InGaZn2) 2.53 2.15 4.16 3.95 4.31 0.40", "O 166 (Ga2Zn) 2.55 -5.26 -4.59 -4.35 -4.76 0.89", "Zn 60 (4 O, was 5 O) 2.56 -19.2 17.7 18.1 18.0 0.55", "O 106 (InGa2, was In2Ga2) 2.60 5.48 5.59 5.29 5.81 0.05", "O 139 (Ga2Zn) 2.66 -2.49 -2.98 -2.86 -3.11 0.57", "O 153 (InGaZn) 2.87 4.47 4.53 4.16 4.75 0.75", "O 148 (Ga2Zn, was Ga3Zn) 3.11 -3.88 -4.11 -3.95 -4.22 0.59", "O 123 (InGaZn) 3.19 4.74 4.81 4.47 5.02 0.76", "Zn 48 (4 O) 3.55 21.9 20.7 21.2 21.3 0.77", "O 131 (In2Ga2) 3.56 2.61 2.82 2.70 2.93 0.30", "O 116 (InGa2Zn) 3.59 2.51 2.57 2.43 2.70 0.71", "O 147 (InGa2) 3.62 4.50 4.68 4.37 4.91 0.50", "Ga 29 (4 O) 3.67 11.5 10.9 11.0 11.6 0.77", "Ga 22 (4 O) 3.70 11.7 9.7 9.8 10.2 0.21", "Ga 37 (5 O) 3.73 18.4 16.8 16.9 17.4 0.57", "O 140 (InGaZn) 3.76 5.43 5.26 4.83 5.54 0.29", "O 118 (Ga2Zn2) 3.84 -3.04 -2.87 -2.73 -3.02 0.57", "Ga 17 (5 O) 3.84 -10.8 -11.8 -12.0 -12.2 0.40", "O 156 (InGa2) 3.99 4.42 4.48 4.19 4.66 0.32"]}, "run_times": ["r²SCAN ground state, with core levels and field gradients, in VASP, 2 runs (168 atoms): 764 to 831 s each on 16 vCPUs (AMD EPYC).", "LAK ground state, with core levels and field gradients, in VASP (168 atoms): 893 s on 16 vCPUs (Intel Xeon).", "HSE06 ground state, with core levels and field gradients, in VASP (168 atoms): 2,307 s on 16 vCPUs (AMD EPYC)."]}